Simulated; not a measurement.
{"material": "amorphous AlN", "defect": "S in place of N", "method": "These results are calculated by density functional theory, in the hybrid HSE06 unless a key names another functional. The film is modelled by 6 periodic cells, with no surface, which were chosen from 12 for a low energy and a wide gap. First the learned potential PET-MAD-S 1.6 quenched them from the melt at about 100 K/ps, with springs to keep hot anions from pairing. r²SCAN then aged each by keeping whichever of over 100 local disturbances lowered it, and r²SCAN+rVV10 relaxed it to zero stress. Plain r²SCAN then relaxed its atoms once more. Each site is a random N atom of a cell. The film only relaxes about the defect, and isn't melted or annealed with it, so an impurity that was there during growth may be bonded otherwise. Our plane-wave PAW DFT code relaxed each charge at fixed volume and spin, first in r²SCAN (500 eV) from distorted starts and from the neighbouring charges' structures, and then in HSE06 (450 eV) from the best of those, at the k-point (¼, ¼, ¼), with Γ too for the band edges. Spin–orbit coupling and zero-point motion are left out. Charged cells have Kumagai and Oba's correction, and vertical levels that of Gake et al., both in our own code, with the film's dielectric constants from perturbation theory in r²SCAN, at Γ in one to three of its cells.", "known_error": "In our tests, mostly on vacancies, H and main-group guests in oxides and nitrides, a site's thermodynamic level in HSE06 moved by 0.05 eV in VASP at the same structures (root mean square), by 0.2 in a cell four times as large, and by 0.2 with 60% more starts, which moved a mean of six sites by 0.1. Most hardly moved, and a few by 1 eV or more. Those starts moved HSE06's vertical levels by 0.4 eV, and formation energies in both HSE06 and r²SCAN by 0.2, apart from two sites in Si₃N₄. Where we compared them, HSE06's gaps of such cells lay from about 1.5 eV under measured ones (SiO₂ and AlN) to about 1 over (Nb₂O₅), so whether a level near an edge is in a real film's gap isn't settled.", "check_against_measurements": "We found no measured level of an identified defect in an amorphous nitride. In HSE06, eleven vertical levels in amorphous oxides were 0.9 eV from measured absorption, photoemission and detrapping energies (root mean square), which misses our bar of 0.6, though an absorption also has the attraction that these leave out. The error in a change was 1.2 eV, against 2.1 for predicting none. HSE06's thermodynamic levels in two silicate glasses failed against redox potentials in melts: under 80% of pairs were in order, and changes were worse than predicting none. A melt compensates each charge and these cells don't, and the errors follow the defect's charge, by about 1 eV for each unit.", "definitions": "A level is the Fermi level at which two relaxed charges are equal in energy, whatever barrier lies between them. A vertical level keeps the atoms of its first charge, and has no attraction between electron and hole. Each method's edges are its own highest filled and lowest empty levels of the same cell with nothing added. They can be tail states, and they and the film's own traps can lie on the miscoordinated atoms that a fast quench leaves. U is the level at which a charge gains an electron less that at which it loses one. It is given only at sites where every carrier is on or beside the defect, so its mean needn't be the difference of the mean levels. A carrier counts as spread if under about half of it lies in a sphere of 15 atoms' volume. So small a cell can't hold a shallow, hydrogen-like state. A state with no unpaired electron is spin-restricted. Each method has its own state of each charge, which is the lowest that it found, except that one with a spread carrier has to be 0.7 eV lower to count, and one with a carrier trapped elsewhere 0.5 eV. Charges that weren't tried can be lower, as the film itself can trap further carriers. A bond is any contact within 0.45 Å of the covalent radii's sum that no third atom bridges at over 80°. Formation energies have the Fermi level at the method's own valence edge, and exchange atoms with orthorhombic S₈ and N₂ molecules. They leave out what the glass itself gained, where undoing the defect shows a gain. An atom's spin or share is that in its Voronoi cell.", "charges_tried": ["+2", "+1", "0", "−1"], "site": "3 of 6", "place_angstrom": [2.75, 3.11, 5.08], "bonds_of_the_N_that_was_there_in_r2scan": "Al at 1.78, Al at 1.81, Al at 1.83 Å", "the_host_cells_atoms_by_number_of_bonds_in_r2scan": {"Al": {"4": 52, "5": 2}, "N": {"3": 3, "4": 48, "5": 3}}, "structure_before_relaxing_made_from_the_r2scan_host": {"lattice_angstrom": [[10.705, 0.008, -0.05], [0.007, 10.596, -0.036], [-0.052, -0.034, 10.426]], "positions_angstrom": {"Al1": [0.18, 5.6, 6.19], "Al2": [9.74, 8.95, 0.03], "Al3": [0.81, 7.41, 4.49], "Al4": [8.64, 6.79, 5.51], "Al5": [7.85, 10.58, 8.71], "Al6": [9.98, 5.23, 3.28], "Al7": [3.62, 3.82, 0.92], "Al8": [7.0, 4.4, 2.62], "Al9": [1.84, 9.58, 0.05], "Al10": [10.07, 8.92, 7.12], "Al11": [5.59, 8.86, 8.34], "Al12": [6.46, 2.64, 7.84], "Al13": [5.96, 7.33, 3.9], "Al14": [3.19, 8.7, 2.7], "Al15": [0.47, 6.68, 9.17], "Al16": [4.3, 9.15, 5.43], "Al17": [2.91, 1.41, 4.51], "Al18": [7.41, 5.04, 7.98], "Al19": [2.12, 4.31, 3.84], "Al20": [-0.01, 2.29, 3.28], "Al21": [10.33, 1.39, 9.77], "Al22": [5.8, 7.03, 6.64], "Al23": [6.03, 1.78, 0.34], "Al24": [1.86, 9.56, 5.66], "Al25": [9.73, 3.55, 8.34], "Al26": [4.44, 5.4, 8.62], "Al27": [6.27, 4.8, 10.29], "Al28": [8.94, 8.24, 2.96], "Al29": [2.64, 1.92, 9.81], "Al30": [7.32, 9.58, 5.58], "Al31": [3.19, 8.3, 8.06], "Al32": [1.85, 4.06, 8.41], "Al33": [8.57, 0.94, 3.85], "Al34": [0.53, 4.23, 0.77], "Al35": [9.81, 0.95, 6.47], "Al36": [3.13, 6.24, 6.01], "Al37": [1.28, 0.94, 7.89], "Al38": [5.68, 10.45, 3.06], "Al39": [5.76, 1.91, 4.73], "Al40": [8.4, 3.54, 5.39], "Al41": [3.64, 7.24, 0.07], "Al42": [3.62, 3.23, 6.63], "Al43": [4.62, 9.96, 0.2], "Al44": [8.93, 6.2, 0.75], "Al45": [4.25, 5.97, 2.02], "Al46": [0.58, 10.03, 2.76], "Al47": [4.13, 0.78, 7.37], "Al48": [8.62, 3.26, 1.11], "Al49": [0.91, 7.22, 1.64], "Al50": [5.06, 4.71, 4.13], "Al51": [3.23, 1.11, 2.06], "Al52": [6.83, 8.67, 0.51], "Al53": [8.11, 7.39, 8.66], "Al54": [8.48, 0.32, 1.46], "N55": [9.85, 3.17, 10.23], "N56": [0.58, 10.27, 6.71], "N57": [6.72, 3.4, 0.99], "N58": [0.59, 3.99, 2.74], "N59": [9.0, 1.91, 2.27], "N60": [4.45, 5.41, 0.15], "N61": [7.79, 5.81, 9.69], "N62": [6.46, 10.6, 1.27], "N63": [7.19, 8.9, 9.14], "N64": [4.9, 6.19, 5.27], "N65": [6.61, 1.32, 9.07], "N66": [4.46, 1.24, 3.45], "N67": [10.4, 7.02, 3.04], "N68": [0.54, 9.0, 1.15], "N69": [5.2, 2.13, 6.54], "N70": [2.11, 7.81, 9.44], "N71": [4.82, 8.82, 3.64], "N72": [5.82, 8.92, 6.45], "N73": [8.43, 8.01, 1.15], "N74": [1.66, 8.97, 3.89], "N75": [5.11, 8.23, 0.43], "N76": [7.69, 7.96, 4.39], "N77": [6.9, 0.4, 4.43], "N78": [9.37, 5.09, 5.05], "N79": [5.91, 5.89, 2.78], "N80": [3.18, 10.01, 1.32], "N81": [4.1, 2.0, 0.57], "N82": [2.02, 3.67, 10.25], "N83": [10.42, 1.91, 7.93], "N84": [4.74, 7.16, 8.19], "N85": [9.12, 0.07, 10.19], "N86": [3.3, 0.11, 5.81], "N87": [2.81, 7.11, 1.82], "N88": [0.28, 5.02, 7.99], "N89": [6.64, 3.56, 4.31], "N90": [1.51, 1.14, 3.07], "N91": [8.14, 3.51, 7.27], "N92": [2.87, 8.1, 6.28], "N93": [10.35, 7.49, 5.97], "N94": [7.57, 6.6, 7.03], "N95": [9.39, 10.05, 2.99], "N96": [3.17, 4.89, 7.42], "N97": [8.66, 4.9, 2.04], "N98": [3.66, 4.38, 2.74], "N99": [1.35, 0.59, 9.76], "N100": [5.85, 4.27, 8.54], "N101": [9.58, 2.03, 4.94], "N102": [4.12, 9.98, 8.68], "N103": [2.76, 2.12, 7.95], "N104": [9.89, 8.01, 8.79], "N105": [0.11, 6.04, 0.43], "N106": [8.57, 10.18, 6.89], "N107": [1.65, 5.79, 4.98], "S108": [2.75, 3.11, 5.08]}}, "gap_in_hse06_ev": 3.42, "gap_in_r2scan_ev": 2.65, "levels": [{"charges": "+2/+1", "above_valence_edge_in_hse06_ev": 0.27, "below_conduction_edge_in_hse06_ev": 3.15, "above_valence_edge_in_r2scan_ev": -0.23, "notes_on_hse06": ["Here a carrier lies mainly on the film's atoms beyond the defect's first neighbours at charge +2, in a trap that the film has anyway or that the defect made."]}, {"charges": "+1/0", "above_valence_edge_in_hse06_ev": 2.37, "below_conduction_edge_in_hse06_ev": 1.06, "above_valence_edge_in_r2scan_ev": 1.71, "notes_on_hse06": ["Here a carrier lies mainly on the film's atoms beyond the defect's first neighbours at charge 0, in a trap that the film has anyway or that the defect made."]}, {"charges": "0/−1", "above_valence_edge_in_hse06_ev": 2.46, "below_conduction_edge_in_hse06_ev": 0.96, "above_valence_edge_in_r2scan_ev": 1.95, "notes_on_hse06": ["Here a carrier lies mainly on the film's atoms beyond the defect's first neighbours at charge 0 and −1, in a trap that the film has anyway or that the defect made."]}], "states_in_hse06": [{"charge": "+2", "unpaired_electrons": 1, "carriers": "some trapped elsewhere in the film", "lowest_of_the_charges_tried_at_fermi_levels": "below 0.27 eV", "formation_energy_in_r2scan_ev": -0.42, "correction_included_in_hse06_ev": 0.87, "bonds_of_the_added_S": "Al at 2.20, Al at 2.26, Al at 2.29 Å", "atoms_with_most_spin": [{"atom": "N75", "spin": 0.76, "from_the_added_atom_angstrom": 7.9, "bonds": "Al at 1.85, Al at 1.87, Al at 1.91 Å"}], "unpaired_electrons_tried_in_either_method": [1], "starts": {"HSE06": 2, "r²SCAN": 12}, "largest_force_ev_per_angstrom": 0.019, "relaxed_positions_of_atoms_that_moved_over_0.15_angstrom": {"Al17": [2.84, 1.15, 4.47], "Al19": [2.03, 4.48, 3.69], "Al42": [3.76, 3.26, 6.87], "S108": [2.05, 2.99, 5.39]}}, {"charge": "+1", "unpaired_electrons": 0, "lowest_of_the_charges_tried_at_fermi_levels": "above 0.27 eV and below 2.37 eV", "formation_energy_in_r2scan_ev": -0.65, "correction_included_in_hse06_ev": 0.28, "bonds_of_the_added_S": "Al at 2.20, Al at 2.27, Al at 2.28 Å", "unpaired_electrons_tried_in_either_method": [0], "starts": {"HSE06": 1, "r²SCAN": 8}, "largest_force_ev_per_angstrom": 0.012, "relaxed_positions_of_atoms_that_moved_over_0.15_angstrom": {"Al17": [2.85, 1.15, 4.49], "Al19": [2.05, 4.51, 3.69], "Al42": [3.77, 3.24, 6.88], "S108": [2.07, 3.0, 5.39]}}, {"charge": "0", "unpaired_electrons": 1, "carriers": "some trapped elsewhere in the film", "lowest_of_the_charges_tried_at_fermi_levels": "above 2.37 eV and below 2.46 eV", "formation_energy_in_r2scan_ev": 1.06, "bonds_of_the_added_S": "Al at 2.21, Al at 2.29, Al at 2.33 Å", "atoms_with_most_spin": [{"atom": "Al50", "spin": 0.31, "from_the_added_atom_angstrom": 3.9, "bonds": "N at 1.89, N at 1.97, N at 2.01, N at 2.20 Å"}, {"atom": "Al42", "spin": 0.23, "from_the_added_atom_angstrom": 2.3, "bonds": "N at 1.90, N at 1.90, N at 2.01, S at 2.33 Å"}], "unpaired_electrons_tried_in_either_method": [1], "starts": {"HSE06": 3, "r²SCAN": 14}, "largest_force_ev_per_angstrom": 0.011, "relaxed_positions_of_atoms_that_moved_over_0.15_angstrom": {"Al17": [2.82, 1.16, 4.48], "Al19": [2.01, 4.44, 3.7], "Al42": [3.79, 3.3, 6.65], "Al50": [5.1, 4.7, 4.32], "S108": [1.86, 2.92, 5.41]}}, {"charge": "−1", "unpaired_electrons": 0, "carriers": "some trapped elsewhere in the film", "lowest_of_the_charges_tried_at_fermi_levels": "above 2.46 eV", "formation_energy_in_r2scan_ev": 3.01, "correction_included_in_hse06_ev": 0.1, "bonds_of_the_added_S": "Al at 2.22, Al at 2.30, Al at 2.37 Å", "shortest_new_or_shortened_unbridged_contacts_between_the_films_cations": ["Al42–Al50 at 2.64 Å"], "trapped_pairs": [{"what": "a pair of electrons", "mainly_on": [{"atom": "Al50", "share": 0.26, "from_the_added_atom_angstrom": 4.0, "bonds": "N at 1.88, N at 1.98, N at 2.02, Al at 2.64 Å"}, {"atom": "Al42", "share": 0.19, "from_the_added_atom_angstrom": 2.4, "bonds": "N at 1.93, N at 1.93, N at 2.25, S at 2.37, Al at 2.64 Å"}]}], "unpaired_electrons_tried_in_either_method": [0, 2], "starts": {"HSE06": 1, "r²SCAN": 20}, "largest_force_ev_per_angstrom": 0.055, "relaxed_positions_of_atoms_that_moved_over_0.15_angstrom": {"Al7": [3.54, 3.79, 0.75], "Al17": [2.81, 1.17, 4.47], "Al19": [1.97, 4.38, 3.67], "Al22": [5.88, 7.17, 6.73], "Al32": [1.89, 3.95, 8.26], "Al42": [3.87, 3.41, 6.45], "Al45": [4.09, 5.74, 2.15], "Al50": [5.23, 4.73, 4.61], "N58": [0.43, 3.99, 2.67], "N64": [5.0, 6.45, 5.35], "N79": [5.72, 5.76, 2.94], "N82": [1.96, 3.6, 10.12], "N89": [6.78, 3.54, 4.36], "N98": [3.31, 4.16, 2.5], "S108": [1.79, 2.9, 5.42]}}]}